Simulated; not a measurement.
{"property": "XPS core-level shifts at a defect", "host": "quartz-type GeO₂", "formula": "GeO2", "space_group": "P3_121", "defect": "a vacancy of Ge next to an interstitial H", "symbol": "v_Ge–H_i(-1)", "charge": -1, "series": ["Core-level shifts of the host's atoms around an interstitial guest next to a vacancy of Ge in quartz-type GeO₂"], "method": "Every value is calculated by DFT, and not measured, in the plane-wave PAW program VASP 6.6.1. The cell has 126 sites, on a lattice from r²SCAN in our DFT code, with one mean-value k-point, a cutoff of 410 eV, a finer grid for the density than usual and the PAW files Ge_d_GW, H and O. The start is the lowest state of this charge in an earlier search of many sites, shapes and spins, in r²SCAN and HSE06. Its relaxation is in the meta-GGA r²SCAN, as a closed shell. That state's bonds, charges and core levels are used to choose at most three atoms, within 5.5 Å of the defect. On that structure, r²SCAN, the screened hybrid HSE06 and the GGA PBEsol give each one's binding energy as the difference of two total energies (ΔSCF), without and with a whole core hole. Its electron leaves the cell, the valence electrons relax, and the atoms and the other core electrons are held. The hole has no spin, and there is no spin–orbit coupling. Such an energy holds a constant of the PAW file, so only its shift is given, from a reference in the same supercell. Our own code aligns each cell with the perfect one by its far atoms' core levels, and takes out the potential of a charged defect's images, as Kumagai and Oba's point charges (Phys. Rev. B 89, 195205) in the crystal's calculated static permittivity. Bader charges are from critic2, with the smooth valence density summed in the whole density's basins, so they can differ from all-electron ones. The warm-ups start from neutral atoms' density, which in a charged cell draws a harmless warning from VASP's mixer (BRMIX).", "definitions": "A positive shift is to a higher binding energy. It's that between two peaks of one sample, with one Fermi level, in the limit of few defects. A defect that moves the Fermi level also moves all the peaks together, which isn't counted. A charged defect's own potential is counted, with no screening by free carriers or by a nearby defect of the other sign. The initial-state part is from the Kohn–Sham core level in the ground state, and the screening part is the rest, which is negative where the electrons screen the hole better than at the reference. The final state is the one that an SCF with a closed shell reached, and there are no satellites, widths or intensities. Few atoms lie beside a dilute defect, so a shift doesn't show that its peak could be seen. A small v is a vacancy.", "lab_check": "This method missed its lab check, whose mark was a mean miss of 25%. On 36 shifts of a host's atom with one or two known bonds changed, r²SCAN's mean miss was 0.63 eV, or 56% of the measured shifts' mean size (59% in HSE06 and 52% in PBEsol). Of the 34 that were measured at 0.3 eV or more, it gave 33 the right sign and 1 almost no shift, but it gave the smaller shift of Si–H in silicon the wrong sign. All are lines of O, C, Si, Ge or As, so no metal's line was checked, and none was measured at a lone defect in a bulk crystal. They are of the same bond at a surface, at an interface or in a film, where its strain, screening and charge differ. Our shift was too large in 13 of the 14 where our defect was charged (mostly O–H), and too small in 15 of the 22 where it was neutral. On 6 shifts between two forms of a guest, mostly in heavily doped or implanted samples, r²SCAN's mean miss was 2.55 eV (89%), with every sign right. Most of that miss is from two shifts in SiO₂ between forms of opposite charge, which it made about 2.5 times too large.", "known_error": "In our tests in r²SCAN, a cell about twice as large moved 35 shifts at 16 charged defects by a mean 0.02 eV (1.5% of their mean size) and at most 0.08, and 12 shifts at 6 neutral ones by a mean 0.04 eV (6%) and at most 0.15, at a deep defect in silicon. A cutoff of 600 eV with harder PAW files for the light elements moved 20 shifts by a mean 0.01 eV (0.7%). Like atoms' core levels in the perfect cells differ by up to 0.04 eV, and mostly by under 0.01, so a shift of under 0.1 eV means little. Searching 61 defects again, with three times the random moves, found a lower state at 7 of their 183 stable charges (4%).", "notes": ["H has no core level."], "lines": [{"line": "O 1s", "atom": "O3", "which": "an O that is bonded to H, and is on or near a site of its own, 1.0 Å from the nearest part of the defect", "neighbours_in_r²SCAN": "1 H at 1.02 Å and 1 Ge at 1.72 Å", "Bader_charge_in_r²SCAN_e": -1.26, "against": "the line of O in the perfect crystal", "shift_eV": {"r²SCAN": -1.39, "HSE06": -1.44, "PBEsol": -1.39}, "agreement_between_methods": "The three methods agree on the sign. They span 0.05 eV, or 4% of their mean size.", "parts_in_r²SCAN_eV": {"initial_state": -1.69, "screening": 0.3}, "alignment_and_images_included_in_r²SCAN_eV": -0.61, "reference_sites_in_r²SCAN": [{"neighbours": "2 Ge at 1.75 to 1.76 Å", "Bader_charge_e": -1.26}]}, {"line": "O 1s", "atom": "O5", "which": "of the O at and around the defect, the one with the largest initial-state shift, which is on or near a site of its own, 1.6 Å from the nearest part of the defect", "neighbours_in_r²SCAN": "1 Ge at 1.68 Å", "Bader_charge_in_r²SCAN_e": -1.22, "against": "the line of O in the perfect crystal", "shift_eV": {"r²SCAN": -3.23, "HSE06": -3.36, "PBEsol": -3.1}, "agreement_between_methods": "The three methods agree on the sign. They span 0.26 eV, or 8% of their mean size.", "parts_in_r²SCAN_eV": {"initial_state": -2.95, "screening": -0.28}, "alignment_and_images_included_in_r²SCAN_eV": -0.61, "reference_sites_in_r²SCAN": [{"neighbours": "2 Ge at 1.75 to 1.76 Å", "Bader_charge_e": -1.26}]}, {"line": "Ge 2p", "atom": "Ge13", "which": "of the Ge at and around the defect, the one with the largest initial-state shift, which is on or near a site of its own, 2.9 Å from the nearest part of the defect", "neighbours_in_r²SCAN": "4 O at 1.68 to 1.81 Å", "Bader_charge_in_r²SCAN_e": 2.44, "against": "the line of Ge in the perfect crystal", "shift_eV": {"r²SCAN": -1.63, "HSE06": -1.68, "PBEsol": -1.58}, "agreement_between_methods": "The three methods agree on the sign. They span 0.10 eV, or 6% of their mean size.", "parts_in_r²SCAN_eV": {"initial_state": -1.6, "screening": -0.03}, "alignment_and_images_included_in_r²SCAN_eV": -0.6, "reference_sites_in_r²SCAN": [{"neighbours": "4 O at 1.75 to 1.76 Å", "Bader_charge_e": 2.52}]}], "structure_in_r²SCAN": {"shape": "One O lies between the sites, with 1 O at 1.47 Å and 1 Ge at 1.81 Å. One H lies between the sites, with 1 O at 1.02 Å. A 4-fold site of Ge is empty, 1.33 Å from the O and 1.00 Å from the H. A 2-fold site of O is empty, 1.47 Å from the O and 2.37 Å from the H. The two empty sites are 1.74 Å apart. Those two atoms are 2.27 Å apart.", "largest_force_eV_per_Å": 0.03, "nearest_and_most_shifted_atoms": {"columns": "atom, x, y and z (Å from the defect's middle), Bader charge (e), and initial-state shift (eV; Ge 2p and O 1s) from its own site in the perfect crystal, or for one of the defect's own atoms from its reference", "rows": ["O1 -0.177 -0.129 1.024 -0.59 +0.69", "H2 0.653 -0.479 -1.056 +0.69 –", "O3 1.614 -0.206 -0.854 -1.26 -1.69", "O4 -0.598 -1.517 1.291 -0.61 +0.93", "O5 -0.519 -1.289 -1.787 -1.22 -2.95", "Ge6 -1.354 1.037 1.750 +2.49 -0.33", "O7 -2.143 2.268 0.811 -1.29 -0.49", "Ge8 2.541 -0.887 -2.140 +2.49 -1.03", "Ge9 0.759 -2.677 1.616 +2.48 -0.19", "O10 -0.427 1.797 3.036 -1.27 -0.50", "O11 2.438 0.182 2.134 -1.26 -0.59", "O12 -2.698 0.139 2.403 -1.25 -0.52", "Ge13 -2.149 -1.004 -2.089 +2.44 -1.60", "O14 2.056 -2.472 -2.730 -1.25 -0.78", "O15 -0.488 1.868 -2.640 -1.26 -0.57", "O16 -3.115 -0.343 -0.719 -1.26 -0.98", "O17 -2.559 0.122 -3.447 -1.26 -0.96", "O18 -3.047 -2.473 -2.585 -1.27 -0.99"]}, "primitive_cell_Å": ["4.9873 0.0000 0.0000", "-2.4936 4.3191 0.0000", "0.0000 0.0000 5.6746"], "supercell_matrix": [[0, 1, -2], [2, -1, 0], [-3, -2, 0]], "nearest_image_Å": 12.4}, "run_times": ["r²SCAN relaxation in VASP, with core levels and a triplet's single point (126 atoms): 8,063 s on 16 vCPUs (AMD EPYC).", "r²SCAN relaxation of the perfect cell in VASP, with core levels (126 atoms): 855 s on 16 vCPUs (AMD EPYC).", "r²SCAN single point in VASP, and its Bader charges in critic2, 2 runs (126 atoms): 426 to 512 s each on 16 vCPUs (AMD EPYC, Intel Xeon).", "r²SCAN single points without a core hole and with each, in VASP, from a semilocal warm-up, 3 runs (126 atoms): 599 to 1,019 s each on 16 vCPUs (AMD EPYC).", "HSE06 single point without a core hole, in VASP, from a semilocal warm-up, 2 runs (126 atoms): 1,327 to 1,544 s each on 16 vCPUs (AMD EPYC, Intel Xeon).", "HSE06 single point with a core hole, in VASP, from a semilocal warm-up, 5 runs (126 atoms): 1,235 to 1,567 s each on 16 vCPUs (AMD EPYC).", "PBEsol single points without a core hole and with each, in VASP, from a semilocal warm-up, 3 runs (126 atoms): 282 to 928 s each on 16 vCPUs (AMD EPYC).", "PBEsol single point without a core hole, in VASP, from a semilocal warm-up (126 atoms): 123 s on 16 vCPUs (AMD EPYC)."]}